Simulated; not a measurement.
{"reaction": "MnBr → Mn + Br", "what": "Loss of Br from manganese monobromide as a radical, in the gas", "about": "Each species is calculated as one uncharged molecule in vacuum, in its lowest form found, whatever its form in a real solid, liquid or vapour. Molecules are chosen to fill series, and some have never been made.", "series": ["Loss of Br from MBr as a radical, in the gas", "Loss of X from MnX as a radical, in the gas", "Loss of Br from MnBrₙ as a radical, in the gas"], "method": {"program": "The DFT code, in Gaussian basis sets, with all electrons and scalar relativity (X2C).", "structures": "Shapes, conformers and spins were searched with the learned potential OrbMol-v2. The lowest few of each spin were then relaxed in PBE0-D3(BJ), which also gave the harmonic vibrations. That used x2c-TZVPPall on C and H, and the energies' basis on other atoms.", "energies": "Single points on those structures, each with a search for lower electronic states, in x2c-TZVPPall (quadruple zeta from K on) with added diffuse functions, and with no counterpoise correction. Open shells are unrestricted, and so is a singlet where that lowers it. Each species has the spin that is lowest in ωB97M-V, which is the main method. ωB97M(2) is a double hybrid. Its second-order term can fail badly for a partly filled d shell, above all in the first row.", "CCSD(T)": "On restricted Hartree–Fock orbitals, in x2c-TZVPPall, plus MP2's change on going to x2c-QZVPPall with added diffuse functions. Hf to Hg instead have cc-pwCVTZ-PP and cc-pwCVQZ-PP, with core potentials. The valence is correlated, with any shells just under it, and the rest is frozen. It isn't extrapolated to a complete basis.", "thermal_terms": "An ideal gas at 1 bar, of rigid rotors with PBE0-D3(BJ)'s unscaled harmonic vibrations. The entropy of modes under about 100 cm⁻¹ is damped by Grimme's formula. Only one conformer counts, so entropies and free energies of floppy molecules are rough. All the methods share these terms, and the spin–orbit shift.", "charges_and_bond_orders": "Intrinsic charges and spin populations come from the DFT code's own form of intrinsic atomic orbitals, and bond orders are Wiberg–Mayer indices in similar orbitals.", "spin_orbit_coupling": "Only degenerate radicals' first-order lowering is counted, from their PBE0 orbitals, or for a free atom from the DFT code's built-in PBE atom."}, "check_against_measurements": "On 30 measured transition metals' bond enthalpies (nearly all to F, Cl or methyl, and none of them to Zr or Hf), ωB97M-V is off by a mean of 18 kJ/mol (4.8%), and passes the marks that were set beforehand. Its changes between like molecules are 23% off, and 47 of the 49 clear ones have the right sign. The other methods' mean errors are PBE0-D3(BJ) 3.7%, r²SCAN-D4 6.2%, ωB97M(2) 5.3%, CCSD(T) 3.8% on 25. CCSD(T)'s leaves out 1 case with a free Cu atom or opposed spins, withheld by a rule made after this check showed that such values can be far off.", "check_of_the_search": "Of 139 random reactions that were searched again, with 2.5 times the effort and other random starts, 0 of 263 species and 2 of 32 saddles came out over 4 kJ/mol lower. The largest fall in a barrier was 41 kJ/mol (13%). The reaction enthalpies moved by a mean of 0.1 kJ/mol (0.04%). That leaves out 1 whose repeat hadn't ended.", "products_less_reactants": {"enthalpy_at_298_K_kJ_per_mol": {"ωB97M-V": 260.8, "PBE0-D3(BJ)": 311.5, "r²SCAN-D4": 342.5, "ωB97M(2)": 293.8, "CCSD(T)": 279.3}, "agreement": "The 5 values agree on its sign. They span 82 kJ/mol, or 31% of ωB97M-V's.", "its_parts_kJ_per_mol": {"ωB97M-V electronic energy": 275.3, "spin–orbit shift": -15.4, "PBE0-D3(BJ) zero-point energy": -1.7, "heating to 298 K": 2.6}, "PBE0-D3(BJ)_entropy_at_298_K_J_per_mol_K": 84, "ωB97M-V_Gibbs_energy_at_1_bar_kJ_per_mol": {"298 K": 236, "500 K": 219, "700 K": 201}, "D3(BJ)_dispersion's_part_of_PBE0's_value_kJ_per_mol": 3.2}, "the_broken_bond_in_PBE0-D3(BJ)": {"ligand": "Br", "distances_Å": {"Mn–Br": 2.381}, "bond_order": 0.56, "relaxed_force_constant_N_per_m": 154, "ligand's_intrinsic_charge_e": -0.76, "ligand's_Bader_charge_e": -0.68, "electronic_energy_to_part_the_unrelaxed_fragments_kJ_per_mol": 325, "their_relaxation_afterwards_kJ_per_mol": {"the rest": 0, "the ligand": 0}}, "ceilings_on_the_rate": {"method": "A rough ceiling, as no path was searched: the equilibrium constant, times the rate at which the two products would rejoin if every collision of hard spheres 5 Å across did so, and at most kT/h. A barrier to rejoining, a change of spin or the need to line up makes the real rate lower, perhaps by powers of ten. It's the forward rate alone, in the high-pressure limit, so a small molecule at a reactor's pressure can be far slower, and a surface far faster. The rates aren't checked against measurements, and an error of 10 kJ/mol changes one 8-fold at 300 °C. The methods share their entropies, whose error can be tenfold too, and isn't in the spread.", "200 °C": {"log10_of_the_rate_per_s": {"ωB97M-V": -14.6, "PBE0-D3(BJ)": -20.2, "r²SCAN-D4": -23.6, "ωB97M(2)": -18.2, "CCSD(T)": -16.6}, "spread_across_methods_in_powers_of_ten": 9.0, "in_ωB97M-V": {"set_by": "the products' parting", "ΔH_kJ_per_mol": 262, "log10_of_the_prefactor_of_exp(−ΔH/RT)_per_s": 14.3}}, "300 °C": {"log10_of_the_rate_per_s": {"ωB97M-V": -9.6, "PBE0-D3(BJ)": -14.2, "r²SCAN-D4": -17.0, "ωB97M(2)": -12.6, "CCSD(T)": -11.3}, "spread_across_methods_in_powers_of_ten": 7.4, "in_ωB97M-V": {"set_by": "the products' parting", "ΔH_kJ_per_mol": 262, "log10_of_the_prefactor_of_exp(−ΔH/RT)_per_s": 14.3}}, "400 °C": {"log10_of_the_rate_per_s": {"ωB97M-V": -6.1, "PBE0-D3(BJ)": -10.0, "r²SCAN-D4": -12.4, "ωB97M(2)": -8.6, "CCSD(T)": -7.5}, "spread_across_methods_in_powers_of_ten": 6.3, "in_ωB97M-V": {"set_by": "the products' parting", "ΔH_kJ_per_mol": 263, "log10_of_the_prefactor_of_exp(−ΔH/RT)_per_s": 14.3}}}, "species": [{"species": "MnBr", "name": "manganese monobromide", "formula": "BrMn", "spin": "septet", "⟨S²⟩_in_ωB97M-V": 12.002, "spins_tried": ["singlet", "triplet", "quintet", "septet"], "electronic_energies_of_other_low_spins_over_this_one_kJ_per_mol": {"broken-symmetry quintet (a mixture of spins, with ⟨S²⟩ = 6.76 in ωB97M-V)": {"ωB97M-V": 21.5, "PBE0-D3(BJ)": 63.5, "r²SCAN-D4": 77.7, "ωB97M(2)": 52.2}}, "starts_relaxed": {"by the learned potential": 32, "by DFT, until clearly higher": 4}, "in_PBE0-D3(BJ)": {"bonds_to_the_centre": [{"ligand": "Br", "count": 1, "distances_Å": {"Mn–Br": 2.381}, "bond_order": 0.56, "relaxed_force_constant_N_per_m": 154, "ligand's_intrinsic_charge_e": -0.76}], "centre's_charge_e": {"intrinsic": 0.76, "Bader": 0.68}, "centre's_intrinsic_spin_population": 5.76, "dipole_moment_D": 2.91, "highest_filled_level_eV": -5.81, "orbital_gap_eV": 3.27, "zero_point_energy_kJ_per_mol": 1.7, "entropy_at_298_K_J_per_mol_K": 265, "strongest_harmonic_infrared_bands_[cm⁻¹,km/mol]": [[284, 48]], "atoms_Å": "Mn 0.000 0.000 0.000; Br -0.067 0.919 2.195"}}, {"species": "Mn", "name": "manganese atom", "formula": "Mn", "spin": "sextet", "⟨S²⟩_in_ωB97M-V": 8.756, "spins_tried": ["doublet", "quartet", "sextet"], "in_PBE0-D3(BJ)": {"centre's_intrinsic_spin_population": 5.0, "dipole_moment_D": 0.0, "highest_filled_level_eV": -5.1, "orbital_gap_eV": 3.97, "zero_point_energy_kJ_per_mol": 0.0, "entropy_at_298_K_J_per_mol_K": 174, "atoms_Å": "Mn 0.000 0.000 0.000"}}, {"species": "Br", "name": "bromine atom", "formula": "Br", "smiles": "[Br]", "spin": "doublet", "⟨S²⟩_in_ωB97M-V": 0.752}], "run_times": ["search over shapes, conformers and spins, with the learned potential OrbMol-v2 (2 atoms): 10 s on 4 vCPUs (AMD EPYC).", "PBE0-D3(BJ) relaxations and vibrations, in the DFT code, 3 runs (1 to 2 atoms): 7 to 238 s each on 4 vCPUs (AMD EPYC, Intel Xeon).", "single points in four functionals, with PBE0's charges and bond orders, in the DFT code, 4 runs (1 to 2 atoms): 12 to 83 s each on 4 vCPUs (AMD EPYC, Intel Xeon).", "CCSD(T) in a triple-zeta basis, and MP2 in a quadruple-zeta one, in the DFT code, 3 runs (1 to 2 atoms): 4 to 16 s each on 4 vCPUs (AMD EPYC).", "PBE0-D3(BJ) single points of the two unrelaxed fragments, in the DFT code (1 atoms): 9 s on 4 vCPUs (AMD EPYC)."]}